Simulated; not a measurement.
{"series": "on bare Ag(111): a precursor of Mo dissociates at its bond to Cl", "what_changes": "the rest of the precursor", "about": "These values are gathered from the members' own records, and the series may have further members that aren't given here. A pair of members is compared in the methods that have both. The methods disagree on it if two put it in opposite orders, each by more than any stated margin, and it's otherwise too close to tell if one is within that margin. Signs are counted likewise. A percentage is null where the mean size is within the margin. Agreement between methods doesn't show that they're right.", "quantities": [{"quantity": "the barrier from the lowest earlier minimum on the surface to the saddle, in eV", "methods_and_checks": ["Plane-wave PAW DFT on slabs in the DFT code, with no zero-point terms. A learned potential proposed the structures, r²SCAN+rVV10 converged them, and any other method is a single point on those. This sort of step missed our check against measurements. Against 10 barriers from the gas to the dissociation of H₂, CH₄ and NH₃ on elemental metals, derived from experiments, r²SCAN+rVV10 was off by 0.34 eV on average (55% of their mean size), and too low in 9. Of 24 differences over 0.3 eV between those cases, r²SCAN+rVV10 had the right sign in 24, and was off by 0.26 eV (35%) on average. Most of the references are for a rigid face, where ours relaxes. That of H₂ on Ru is on the way in from the gas, where ours is a later saddle. No precursor was checked. RPBE has no dispersion term, so can put a state that dispersion binds, as it does a large adsorbed molecule, far too high. The methods' agreement is therefore also counted without it."], "members": [{"member": "MoCl₅", "r²SCAN+rVV10": 0.41, "rev-vdW-DF2": 0.38, "RPBE": 0.31}, {"member": "MoO₂Cl₂", "note": "Its own record lists a doubt. Its saddle is very loose, or another motion's.", "r²SCAN+rVV10": 0.09, "rev-vdW-DF2": 0.12, "RPBE": 0.19}], "agreement": {"margin": 0.03, "all methods but RPBE": {"on_each_member's_sign": {"agree": 2, "disagree": 0}, "on_each_pair's_order": {"agree": 1, "disagree": 0}}, "all methods": {"on_each_member's_sign": {"agree": 2, "disagree": 0}, "on_each_pair's_order": {"agree": 1, "disagree": 0}}, "rev-vdW-DF2 against r²SCAN+rVV10": {"on_each_member's_sign": {"agree": 2, "disagree": 0}, "on_each_pair's_order": {"agree": 1, "disagree": 0}, "mean_difference": 0.0, "mean_absolute_difference_as_percent_of_the_mean_size": 12.0, "mean_absolute_difference_in_changes_between_members_as_percent_of_their_mean_size": 18.7}, "RPBE against r²SCAN+rVV10": {"on_each_member's_sign": {"agree": 2, "disagree": 0}, "on_each_pair's_order": {"agree": 1, "disagree": 0}, "mean_difference": 0.0, "mean_absolute_difference_as_percent_of_the_mean_size": 40.0, "mean_absolute_difference_in_changes_between_members_as_percent_of_their_mean_size": 62.5}}}, {"quantity": "the largest rise on the whole way from the reactants to the products, any desorption included, in eV", "methods_and_checks": ["Plane-wave PAW DFT on slabs in the DFT code, with no zero-point terms. A learned potential proposed the structures, r²SCAN+rVV10 converged them, and any other method is a single point on those. This sort of step missed our check against measurements. Against 10 barriers from the gas to the dissociation of H₂, CH₄ and NH₃ on elemental metals, derived from experiments, r²SCAN+rVV10 was off by 0.34 eV on average (55% of their mean size), and too low in 9. Of 24 differences over 0.3 eV between those cases, r²SCAN+rVV10 had the right sign in 24, and was off by 0.26 eV (35%) on average. Most of the references are for a rigid face, where ours relaxes. That of H₂ on Ru is on the way in from the gas, where ours is a later saddle. No precursor was checked. RPBE has no dispersion term, so can put a state that dispersion binds, as it does a large adsorbed molecule, far too high. The methods' agreement is therefore also counted without it."], "members": [{"member": "MoCl₅", "r²SCAN+rVV10": 0.41, "rev-vdW-DF2": 0.38, "RPBE": 0.31}, {"member": "MoO₂Cl₂", "note": "Its own record lists a doubt. Its saddle is very loose, or another motion's.", "r²SCAN+rVV10": 0.09, "rev-vdW-DF2": 0.12, "RPBE": 0.8}], "agreement": {"margin": 0.03, "all methods but RPBE": {"on_each_member's_sign": {"agree": 2, "disagree": 0}, "on_each_pair's_order": {"agree": 1, "disagree": 0}}, "all methods": {"on_each_member's_sign": {"agree": 2, "disagree": 0}, "on_each_pair's_order": {"agree": 0, "disagree": 1}}, "rev-vdW-DF2 against r²SCAN+rVV10": {"on_each_member's_sign": {"agree": 2, "disagree": 0}, "on_each_pair's_order": {"agree": 1, "disagree": 0}, "mean_difference": 0.0, "mean_absolute_difference_as_percent_of_the_mean_size": 12.0, "mean_absolute_difference_in_changes_between_members_as_percent_of_their_mean_size": 18.7}, "RPBE against r²SCAN+rVV10": {"on_each_member's_sign": {"agree": 2, "disagree": 0}, "on_each_pair's_order": {"agree": 0, "disagree": 1}, "mean_difference": 0.305, "mean_absolute_difference_as_percent_of_the_mean_size": 162.0, "mean_absolute_difference_in_changes_between_members_as_percent_of_their_mean_size": 253.1}}}, {"quantity": "the saddle's energy from the gas, in eV", "methods_and_checks": ["Plane-wave PAW DFT on slabs in the DFT code, with no zero-point terms. A learned potential proposed the structures, r²SCAN+rVV10 converged them, and any other method is a single point on those. This sort of step missed our check against measurements. Against 10 barriers from the gas to the dissociation of H₂, CH₄ and NH₃ on elemental metals, derived from experiments, r²SCAN+rVV10 was off by 0.34 eV on average (55% of their mean size), and too low in 9. Of 24 differences over 0.3 eV between those cases, r²SCAN+rVV10 had the right sign in 24, and was off by 0.26 eV (35%) on average. Most of the references are for a rigid face, where ours relaxes. That of H₂ on Ru is on the way in from the gas, where ours is a later saddle. No precursor was checked. RPBE has no dispersion term, so can put a state that dispersion binds, as it does a large adsorbed molecule, far too high. The methods' agreement is therefore also counted without it."], "members": [{"member": "MoCl₅", "r²SCAN+rVV10": -2.72, "rev-vdW-DF2": -1.58, "RPBE": -0.07}, {"member": "MoO₂Cl₂", "note": "Its own record lists a doubt. Its saddle is very loose, or another motion's.", "r²SCAN+rVV10": -0.87, "rev-vdW-DF2": -0.39, "RPBE": 0.8}], "agreement": {"margin": 0.03, "all methods but RPBE": {"on_each_member's_sign": {"agree": 2, "disagree": 0}, "on_each_pair's_order": {"agree": 1, "disagree": 0}}, "all methods": {"on_each_member's_sign": {"agree": 1, "disagree": 1}, "on_each_pair's_order": {"agree": 1, "disagree": 0}}, "rev-vdW-DF2 against r²SCAN+rVV10": {"on_each_member's_sign": {"agree": 2, "disagree": 0}, "on_each_pair's_order": {"agree": 1, "disagree": 0}, "mean_difference": 0.81, "mean_absolute_difference_as_percent_of_the_mean_size": 45.1, "mean_absolute_difference_in_changes_between_members_as_percent_of_their_mean_size": 35.7}, "RPBE against r²SCAN+rVV10": {"on_each_member's_sign": {"agree": 1, "disagree": 1}, "on_each_pair's_order": {"agree": 1, "disagree": 0}, "mean_difference": 2.16, "mean_absolute_difference_as_percent_of_the_mean_size": 120.3, "mean_absolute_difference_in_changes_between_members_as_percent_of_their_mean_size": 53.0}}}, {"quantity": "the adsorption energy, in eV", "methods_and_checks": ["Plane-wave PAW DFT on slabs in the DFT code, with no zero-point terms. A learned potential proposed the structures, r²SCAN+rVV10 converged them, and any other method is a single point on those. This sort of step missed our check against measurements. Against 10 barriers from the gas to the dissociation of H₂, CH₄ and NH₃ on elemental metals, derived from experiments, r²SCAN+rVV10 was off by 0.34 eV on average (55% of their mean size), and too low in 9. Of 24 differences over 0.3 eV between those cases, r²SCAN+rVV10 had the right sign in 24, and was off by 0.26 eV (35%) on average. Most of the references are for a rigid face, where ours relaxes. That of H₂ on Ru is on the way in from the gas, where ours is a later saddle. No precursor was checked. RPBE has no dispersion term, so can put a state that dispersion binds, as it does a large adsorbed molecule, far too high. The methods' agreement is therefore also counted without it."], "members": [{"member": "MoCl₅", "r²SCAN+rVV10": -3.13, "rev-vdW-DF2": -1.96, "RPBE": -0.37}, {"member": "MoO₂Cl₂", "note": "Its own record lists a doubt.", "r²SCAN+rVV10": -0.96, "rev-vdW-DF2": -0.49, "RPBE": 0.71}], "agreement": {"margin": 0.03, "all methods but RPBE": {"on_each_member's_sign": {"agree": 2, "disagree": 0}, "on_each_pair's_order": {"agree": 1, "disagree": 0}}, "all methods": {"on_each_member's_sign": {"agree": 1, "disagree": 1}, "on_each_pair's_order": {"agree": 1, "disagree": 0}}, "rev-vdW-DF2 against r²SCAN+rVV10": {"on_each_member's_sign": {"agree": 2, "disagree": 0}, "on_each_pair's_order": {"agree": 1, "disagree": 0}, "mean_difference": 0.82, "mean_absolute_difference_as_percent_of_the_mean_size": 40.1, "mean_absolute_difference_in_changes_between_members_as_percent_of_their_mean_size": 32.3}, "RPBE against r²SCAN+rVV10": {"on_each_member's_sign": {"agree": 1, "disagree": 1}, "on_each_pair's_order": {"agree": 1, "disagree": 0}, "mean_difference": 2.21, "mean_absolute_difference_as_percent_of_the_mean_size": 108.3, "mean_absolute_difference_in_changes_between_members_as_percent_of_their_mean_size": 50.2}}}, {"quantity": "the reaction energy, in eV", "methods_and_checks": ["Plane-wave PAW DFT on slabs in the DFT code, with no zero-point terms. A learned potential proposed the structures, r²SCAN+rVV10 converged them, and any other method is a single point on those. This sort of step missed our check against measurements. Against 10 barriers from the gas to the dissociation of H₂, CH₄ and NH₃ on elemental metals, derived from experiments, r²SCAN+rVV10 was off by 0.34 eV on average (55% of their mean size), and too low in 9. Of 24 differences over 0.3 eV between those cases, r²SCAN+rVV10 had the right sign in 24, and was off by 0.26 eV (35%) on average. Most of the references are for a rigid face, where ours relaxes. That of H₂ on Ru is on the way in from the gas, where ours is a later saddle. No precursor was checked. RPBE has no dispersion term, so can put a state that dispersion binds, as it does a large adsorbed molecule, far too high. The methods' agreement is therefore also counted without it."], "members": [{"member": "MoCl₅", "r²SCAN+rVV10": -3.27, "rev-vdW-DF2": -1.86, "RPBE": -0.12}, {"member": "MoO₂Cl₂", "note": "Its own record lists a doubt.", "r²SCAN+rVV10": -0.98, "rev-vdW-DF2": -0.48, "RPBE": 0.71}], "agreement": {"margin": 0.03, "all methods but RPBE": {"on_each_member's_sign": {"agree": 2, "disagree": 0}, "on_each_pair's_order": {"agree": 1, "disagree": 0}}, "all methods": {"on_each_member's_sign": {"agree": 1, "disagree": 1}, "on_each_pair's_order": {"agree": 1, "disagree": 0}}, "rev-vdW-DF2 against r²SCAN+rVV10": {"on_each_member's_sign": {"agree": 2, "disagree": 0}, "on_each_pair's_order": {"agree": 1, "disagree": 0}, "mean_difference": 0.955, "mean_absolute_difference_as_percent_of_the_mean_size": 44.9, "mean_absolute_difference_in_changes_between_members_as_percent_of_their_mean_size": 39.7}, "RPBE against r²SCAN+rVV10": {"on_each_member's_sign": {"agree": 1, "disagree": 1}, "on_each_pair's_order": {"agree": 1, "disagree": 0}, "mean_difference": 2.42, "mean_absolute_difference_as_percent_of_the_mean_size": 113.9, "mean_absolute_difference_in_changes_between_members_as_percent_of_their_mean_size": 63.8}}}]}